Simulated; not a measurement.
{"step": "Rh(hfac)(CO)2* → Rh(hfac)(CO)* + CO*", "covered_by": "Al*, 10 in the cell, or 5.6 a nm²", "abbreviations": {"hfac": "hexafluoroacetylacetonate, C5HO2F6"}, "face": "Rh(211)", "about": "Part of a network of reactions for the thermal atomic layer deposition of Rh on itself. The slab was cut from the crystal at rev-vdW-DF2's lattice (a = 3.811 Å), and is 8.4 Å thick, with its lowest 50% of atoms held. It has (111) terraces three atoms wide, between (100) steps. In rev-vdW-DF2's tests of this slab with Cl, CO and an adatom, a finer k-mesh than the energies' moved an energy of adsorption by up to 0.02 eV (1.3%), a wider cell (where the site was the same) by 0.006 eV (0.4%), and more held layers by 0.03 eV (1.7%), where the percentages are of those energies' mean size. The clean slab has no moment in rev-vdW-DF2, but r²SCAN+rVV10 has a magnetic state that is 2 meV an atom lower, which isn't used.", "method": "Plane-wave PAW DFT in our DFT code. rev-vdW-DF2 made the structures and vibrations, from starts that learned potentials proposed, and r²SCAN+rVV10, optB88-vdW and RPBE are single points on those structures. optB88-vdW is close kin to rev-vdW-DF2, so their agreement shows little. RPBE has no dispersion, so it binds large fragments too weakly, to the slab and to each other. A star marks what is adsorbed. Energies are electronic, with no zero-point energy unless they say so. PET-MAD ran with D3 dispersion. The slab is Rh120, with its lowest 60 atoms held, in a cell of 1.78 nm² by 27.5 Å, with a dipole correction. Its k-mesh is 2×2 shifted for structures and 2×2 shifted for energies, which are extrapolated from a Gaussian smearing of 0.2 eV. Each energy had a search for lower electronic states. rev-vdW-DF2's also tested for a magnet, and the other methods have spin only where it found one. In a bond or a structure the slab's atoms are marked (s) and the layer's (l), and z is from the slab's highest atom under the layer alone. Atoms count as bonded within 1.22 times the sum of their covalent radii plus 0.1 Å, and hollows of different stacking aren't told apart. Wavenumbers are with the slab held still, so by the reduced mass the stretch of a bond to one of its atoms is too low, by up to about half where that atom is much the lighter. The layer is held still too, so the stretch of a heavy atom's bond to one of its light atoms can be several times too low. The layer serves as the surface. Its atoms stay near their places in the lowest arrangement found in which all touch the slab, and none of the slab's moves by over about 1.8 Å. Each energy is taken against that layer alone. Whatever the equation names is added to the whole layer. Whether such a layer would form, or last at a process's temperature, isn't tested here. Each reactant and product is at its lowest found, in a cell of its own with the whole layer.", "the_layer_alone_in_rev-vdW-DF2": {"copies_by_their_bonds": {"Al to 5 Rh": 10}, "contacts_of_bonding_length_between_copies": {"Al–Al": 10}}, "search": "The learned potential PET-MAD began 18 scans and 40 guesses with the bonds half made, and refined the lowest. DFT tried 2 of its lowest paths, and a lower one may exist. Moves between sites are taken to be faster than the step.", "known_errors": ["Against 15 barriers of small molecules on Ru, Rh, Ir and NiAl, derived from measurements (three are those of functionals that match molecular beams, one of them RPBE), the mean absolute error was 0.41 eV (46% of the mean size) in rev-vdW-DF2, 0.50 (55%) in r²SCAN+rVV10, 0.35 (39%) in optB88-vdW and 0.16 (18%) in RPBE. On average rev-vdW-DF2 put the 7 from the gas 0.56 eV (77%) too low, the 5 splittings on the surface 0.29 eV (31%) too low and the 3 recombinations 0.28 eV (22%) too high. In rev-vdW-DF2, 29 differences between them of over 0.2 eV (0.87 on average) were 58% off, and 86% had the right sign. So rev-vdW-DF2 missed our pass mark (0.2 eV and 25%, with differences under 50% off and 85% right in sign). RPBE met it. Trends between faces are barely tested. No measured case had a halogen, a precursor or a large ligand, or was on Mo or a silicide.", "In all 26 whole reactions that were checked against tabulated enthalpies (of metal halides, carbonyls and RuO₄), all four methods put the way from the gaseous precursor to the film too far uphill, by a mean 1.6 to 1.9 eV a molecule (47% to 57% of the mean size). Their spread doesn't show this error, and how it's shared among the steps is unknown.", "That check is of clean faces. Among spectators only two values were checked, water's binding among O on Ru and CO's barrier to burning among O on Rh (with 0.44 of a layer, against the measured 0.5), and the mean absolute error was 0.18 eV (20% of the mean size) in rev-vdW-DF2, 0.33 (37%) in r²SCAN+rVV10, 0.18 (21%) in optB88-vdW and 0.27 (30%) in RPBE. These are too few for a pass.", "A lower arrangement may exist. A fragment that is no step's reactant has seldom had such a start.", "Of 161 random states and tops on covered faces, a search twice as long from another seed found one lower by over 0.1 eV for 29 (18%), by 1.12 eV at most, and only a higher one for 25. It found one for 1 of the 2 that had none.", "In 14 random cases with no spin in the narrower cells, VASP's r²SCAN+rVV10 gave the saddles' heights over their two ends within 0.008 eV of this program's on average (1.0% of their mean size), and 0.04 eV at worst."], "outcome": "The top is a saddle that was converged on DFT's forces, with a negative curvature along its mode. DFT relaxations from its two sides gave the structures before and after it. Those could stop at 0.05 eV/Å, so either may be a shelf and no true minimum.", "top_above_the_reactants_eV": {"covered": {"rev-vdW-DF2": 0.25, "r²SCAN+rVV10": 0.23, "optB88-vdW": 0.26, "RPBE": 0.27, "range": "0.04 eV, 16% of their mean size (0.03 eV without RPBE)"}}, "top_above_the_free_molecule_eV": {"covered": {"rev-vdW-DF2": -5.22, "r²SCAN+rVV10": -5.92, "optB88-vdW": -5.3, "RPBE": -2.52, "range": "3.40 eV, 72% of their mean size (0.70 eV without RPBE)", "signs": "agree"}, "clean": {"rev-vdW-DF2": -3.77, "r²SCAN+rVV10": -4.64, "optB88-vdW": -3.74, "RPBE": -0.91}}, "rates": {"about": "By transition-state theory, at kT/h over the highest in free energy of the top and the two sides, with no tunnelling, diffusion or count of equivalent paths. Where two fragments meet, a constant is per site, and is to be multiplied by both coverages. The adsorbate's atoms vibrate harmonically on a rigid slab, with imaginary modes and those under 50 cm⁻¹ raised to that, which understates the entropy of what is loosely bound. They leave out the layer's own vibrations and the entropy of its arrangements. The products apart have no energy here, so no rise to them is counted.", "°C": [200, 300, 400], "forward": {"rev-vdW-DF2_zero_point_change_to_the_top_eV": -0.02, "rev-vdW-DF2_prefactor_over_the_top_at_300_°C_per_s": "5.3e+12", "log10_rate_constant_per_s": {"rev-vdW-DF2": [10.2, 10.7, 11.0], "r²SCAN+rVV10": [10.4, 10.8, 11.1], "optB88-vdW": [10.1, 10.6, 10.9], "RPBE": [10.1, 10.5, 10.9], "range": [0.3, 0.3, 0.2], "range_without_RPBE": [0.3, 0.2, 0.2]}}, "from_the_gas": {"about": "Of an ideal gas that is trapped at every collision, and then either leaves or takes this step, on 15 sites a nm².", "collisions_per_site_and_s_at_10_Pa": [4200.0, 3800.0, 3500.0], "log10_chance_per_collision": {"rev-vdW-DF2": [0.0, 0.0, 0.0], "r²SCAN+rVV10": [0.0, 0.0, 0.0], "optB88-vdW": [0.0, 0.0, 0.0], "RPBE": [0.0, 0.0, 0.0], "range": [0.0, 0.0, 0.0], "range_without_RPBE": [0.0, 0.0, 0.0]}}}, "in_rev-vdW-DF2": {"apart": {"Rh(hfac)(CO)2*": "Rh to 3 Rh; C to 1 Rh (×2); O to 2 Al (×2)"}, "along_the_path": {"before": {"eV_against_the_top_on_the_structures_mesh": -0.25, "parting_Rh1–C2_Å": 2.11, "bonded": "Rh to 3 Rh; C to 1 Rh (×2); O to 2 Al (×2)"}, "top": {"eV_against_the_top_on_the_structures_mesh": 0.0, "parting_Rh1–C2_Å": 2.83, "bonded": "Rh to 3 Rh; C to 2 Rh; C to 1 Rh; O to 2 Al (×2)"}, "after": {"eV_against_the_top_on_the_structures_mesh": -0.1, "parting_Rh1–C2_Å": 3.14, "bonded": "Rh to 3 Rh; C to 2 Rh; C to 1 Rh; O to 2 Al (×2)"}}, "at_the_top": {"bonds_to_the_slab_Å": {"Rh1–Rh(s)": [2.69, 2.72, 2.75], "C2–Rh(s)": [1.88, 2.44], "C4–Rh(s)": [1.97], "O6–Al(l)": [1.91, 1.91], "O11–Al(l)": [1.88, 1.92]}, "own_bonds_Å": {"C2–O3": 1.17, "Rh1–C4": 2.02, "C4–O5": 1.18, "Rh1–C7": 2.23, "O6–C7": 1.4, "Rh1–C8": 2.12, "C7–C8": 1.42, "Rh1–C10": 2.15, "C8–C10": 1.43, "C10–O11": 1.4, "C10–C12": 1.52, "C12–F13": 1.36, "C12–F14": 1.34, "C12–F15": 1.36, "C7–C16": 1.51, "C16–F17": 1.34, "C16–F18": 1.36, "C16–F19": 1.36}, "bader_charge_e": -2.47, "bader_charges_e": {"Rh1": 0.27, "C2": 0.81, "O3": -1.1, "C4": 0.82, "O5": -1.1, "O6": -1.41, "C7": 0.42, "C8": -0.05, "C10": 0.45, "O11": -1.41, "C12": 1.75, "F13": -0.65, "F14": -0.62, "F15": -0.62, "C16": 1.75, "F17": -0.62, "F18": -0.61, "F19": -0.65}, "work_function_eV": {"the_layer_alone": 4.77, "with_it": 5.07}, "wavenumbers_cm-1": "172i 43 49 50 61 79 86 92 103 112 118 136 150 183 192 202 228 233 251 280 300 318 357 378 391 410 416 430 453 461 477 478 493 527 568 589 617 635 657 714 769 800 852 957 1000 1039 1047 1118 1125 1203 1212 1241 1305 1468 1797 1873 3094", "structure_Å": "Rh1 0.00 0.00 1.92; C2 0.92 2.67 1.81; O3 0.86 3.13 2.89; C4 1.72 -1.00 2.24; O5 2.30 -1.27 3.23; O6 -2.82 0.83 1.98; C7 -1.79 0.88 2.93; C8 -1.31 -0.30 3.57; H9 -0.83 -0.22 4.55; C10 -1.22 -1.51 2.83; O11 -2.25 -1.89 1.95; C12 -0.70 -2.74 3.58; F13 -0.04 -3.59 2.74; F14 0.11 -2.42 4.59; F15 -1.75 -3.45 4.09; C16 -1.95 2.12 3.79; F17 -0.99 2.23 4.71; F18 -3.14 2.07 4.44; F19 -1.98 3.25 3.03; Rh(s) -0.58 -0.09 -0.74; Rh(s) 1.33 1.72 0.24; Rh(s) 1.89 -0.97 0.27; Rh(s) 0.80 4.35 0.05; Al(l) -3.39 2.05 0.63; Al(l) -2.97 -0.60 0.73; Al(l) -2.37 -3.20 0.60"}}, "notes": ["Rh(hfac)(CO)2* is bound differently on the clean face (Rh to 5 Rh; C to 1 Rh (×4); O to 1 Rh), so the two faces' values are of unlike states."], "doubts": ["Some of these results are doubtful; see the notes after them."], "notes_on_the_results": {"doubts": ["On PET-MAD 19 of 112 starts of Rh(hfac)(CO)2* broke up, so it may split as it lands. Its state is only the lowest that stayed whole."]}, "run_times": ["a search for a fragment's layers with the learned potential PET-MAD (160 atoms): 5,094 s on 16 vCPUs (Intel Xeon).", "anneals by molecular dynamics, and relaxations with a learned potential, and not DFT (130 atoms): 38 s on one shared H100.", "relaxations with a learned potential, and not DFT (130 atoms): 1 s on one shared H100.", "rev-vdW-DF2 relaxation of a slab in our DFT code, 3 runs (130 atoms): 169 to 191 s each on 16 vCPUs (AMD EPYC, Intel Xeon).", "rev-vdW-DF2 single point on a slab in our DFT code, with a search for lower electronic states, 4 runs (130 to 149 atoms): 129 to 1,465 s each on 16 vCPUs (AMD EPYC, Intel Xeon).", "a search for a fragment's poses with the learned potential PET-MAD (149 atoms): 3,103 s on 16 vCPUs (AMD EPYC).", "a search for a step's saddles with the learned potential PET-MAD (149 atoms): 1,769 s on 16 vCPUs (AMD EPYC).", "rev-vdW-DF2 search for a saddle and its ends in our DFT code, with the learned potential PET-MAD choosing the steps (149 atoms): 2,029 s on 16 vCPUs (AMD EPYC).", "r²SCAN+rVV10 single point on a slab in our DFT code, with a search for lower electronic states, 2 runs (130 to 149 atoms): 261 to 683 s each on 16 vCPUs (AMD EPYC, Intel Xeon).", "optB88-vdW single point on a slab in our DFT code, with a search for lower electronic states, 2 runs (130 to 149 atoms): 150 to 231 s each on 16 vCPUs (AMD EPYC, Intel Xeon).", "RPBE single point on a slab in our DFT code, with a search for lower electronic states, 2 runs (130 to 149 atoms): 78 to 273 s each on 16 vCPUs (AMD EPYC, Intel Xeon).", "rev-vdW-DF2 force constants of an adsorbate by finite differences in our DFT code, 4 runs (149 atoms): 1,764 to 3,133 s each on 16 vCPUs (AMD EPYC, Intel Xeon)."]}